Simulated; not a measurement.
{"series": "Selective deposition: a molecule's loss from a layer of Et₂S₂ [diethyl disulfide] on each surface, by heat", "what_changes": "the surface", "about": "These values are gathered from the members' own records, and the series may have further members that aren't given here. A pair of members is compared in the methods that have both. The methods disagree on it if two put it in opposite orders, each by more than any stated margin, and it's otherwise too close to tell if one is within that margin. Signs are counted likewise. A percentage is null where the mean size is within the margin. Agreement between methods doesn't show that they're right.", "quantities": [{"quantity": "the energy of the fastest reaction's top, from the reactants, in eV", "methods_and_checks": ["Each member is the first loss from one small, full layer, of a molecule from its better-held half (or of the nearest pairs, for a disulfide). A molecule's going back as it came is left out of the losses by heat. Which sorts were searched depends on what lies near those molecules, such as a proton of the face's, so a difference between members may be their packings' doing. A lower path, or another reaction altogether, may exist. Plane-wave PAW DFT on slabs in the DFT code. Learned potentials proposed the structures, r²SCAN+rVV10 converged them, and any other method is a single point on those. Energies have no zero-point terms. The fastest of the searched reactions is taken for each member, by transition-state theory at 250 °C and 10 Pa, so its sort can change along the series. No rate can exceed the gas's collisions with a site. A star marks what is bound to the surface, and an amorphous face is one small patch, whose sites may not be typical. A product can fall back until its by-product leaves, or until a further step uses it up, which is assumed to take a second. An H atom that splits off an arriving molecule on a metal is assumed not to return. This method's transition states missed our check against measurements: r²SCAN+rVV10 put 18 of 19, mostly of small molecules on silicon and metals, lower against the gas than experiments do, and was off by 0.38 eV on average (76% of their mean size, or 3.7 decades in a rate at 250 °C), and rev-vdW-DF2 by 0.30 eV (59%). A second check judged r²SCAN+rVV10's mean errors by pass marks that we fixed beforehand. Its measurements are mostly of small molecules, and its desorptions mostly of weakly bound ones, near 200 K. The 55 free-energy barriers to desorption from metals were 22% off, mostly too high, which passes, but is no better than guessing one value for all (rev-vdW-DF2 was 30% off, mostly too low, and misses). Without Au and Ag r²SCAN+rVV10's error is 32%, which would miss. The 31 on bare oxides and graphite were 18% off, which passes (rev-vdW-DF2 was 29% off, and misses). The 20 prefactors of desorption were 1.5 decades off, mostly too high, which only just passes, but is no better than guessing one value for all. The 16 free-energy barriers to a first reaction on metals were 26% off, mostly too low, which misses (rev-vdW-DF2 was 26% off, mostly too low, and misses). The 14 free-energy barriers to a layer's decomposition on metals were 51% off, mostly too high, which misses, and is no better than guessing one value for all (rev-vdW-DF2 was 50% off, and misses). The worst was four times too high, in a perfect layer that left its fragments no free site, and 3 more layers gave no value. The 10 chances that a precursor reacts at a collision were 4.2 decades off, too high in 8, which misses, and is no better than guessing one value for all (rev-vdW-DF2 was 4.0 decades off, too high in 8, and misses). About half of those references are our estimates from the dose that saturates a face, whereas the calculation is for its best site. The 12 chances that H₂ or CH₄ reacts at a collision with a metal were 1.6 decades off, too high in 12, which passes (rev-vdW-DF2 was 1.0 decades off, too high in 10, and passes). The 43 full layers' densities were 27% off, which misses. On metals the outcome was right for 42 of 43 molecules that react on heating, and 18 of 27 that leave whole, which misses. Another 5 of its slowest cases hadn't ended. No rate was checked for a precursor of Mo, Ru or Hf, on a native oxide, or for any precursor on a layer. These are calculated steps on ideal slabs, and no forecast of whether or where a film grows, even where the methods agree. A rule that we built on such steps called 22 of 50 published cases of selective deposition rightly (44%), where always saying “no selectivity” gets 25."], "members": [{"member": "bare Cu(111)", "note": "C₂H₅S* → C₂H₅* + S*. Its cell is the wider one. In C₂H₅S* → C₂H₅* + S* nothing was followed to the gas. Its products lie where the path ended, which may be far above their lowest places. So the molecule may decompose nearly as fast as it crosses that top.", "r²SCAN+rVV10": 1.16, "rev-vdW-DF2": 1.14, "optB88-vdW": 1.16}, {"member": "bare Mo(110)", "note": "C₂H₅S* → C₂H₅* + S*. Its cell is the wider one. The layer is crowded, in that its weakest molecule gains 1.1 eV less than a lone one in r²SCAN+rVV10. Any one molecule's loss can relieve that, so a fast loss may only thin the layer. In C₂H₅S* → C₂H₅* + S* nothing was followed to the gas. Its products lie where the path ended, which may be far above their lowest places. So the molecule may decompose nearly as fast as it crosses that top. ", "rev-vdW-DF2": 0.46, "optB88-vdW": 0.5}, {"member": "bare Ru(0001)", "note": "C₂H₅S* → C₂H₅* + S*. Its cell is the wider one. The layer is crowded, in that its weakest molecule gains 1.2 eV less than a lone one in r²SCAN+rVV10. Any one molecule's loss can relieve that, so a fast loss may only thin the layer. In C₂H₅S* → C₂H₅* + S* nothing was followed to the gas. Its products lie where the path ended, which may be far above their lowest places. So the molecule may decompose nearly as fast as it crosses that top. ", "r²SCAN+rVV10": 0.58, "rev-vdW-DF2": 0.5, "optB88-vdW": 0.52}, {"member": "bare TiN(100)", "note": "C₂H₅S* → C₂H₄ + SH*. Its cell is the wider one. The layer is crowded, in that its weakest molecule gains 0.5 eV less than a lone one in r²SCAN+rVV10. Any one molecule's loss can relieve that, so a fast loss may only thin the layer. In C₂H₅S* → C₂H₅* + S* nothing was followed to the gas. Its products lie where the path ended, which may be far above their lowest places. So the molecule may decompose nearly as fast as it crosses that top. ", "r²SCAN+rVV10": 2.13, "rev-vdW-DF2": 2.05, "optB88-vdW": 2.01}, {"member": "bare W(110)", "note": "C₂H₅S* → C₂H₅* + S*. Its cell is the wider one. The layer is crowded, in that its weakest molecule gains 1.1 eV less than a lone one in r²SCAN+rVV10. Any one molecule's loss can relieve that, so a fast loss may only thin the layer. In C₂H₅S* → C₂H₅* + S* nothing was followed to the gas. Its products lie where the path ended, which may be far above their lowest places. So the molecule may decompose nearly as fast as it crosses that top. Some states of C₂H₅S* → C₂H₄ + SH* were found at another of the layer's molecules than its first path, so the atoms that are listed for those may be a bystander's.", "rev-vdW-DF2": 0.26, "optB88-vdW": 0.31}]}]}